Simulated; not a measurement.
{"property": "how strain changes a point defect's energies", "host": "bcc W", "formula": "W", "defect": "Ag on a site of W", "symbol": "Ag_W", "method": "Plane-wave PAW DFT, in a supercell of 128 sites with 6×6×6 k-points, Methfessel–Paxton smearing of 0.2 eV and the defect's own symmetry, at 0 K and without vibrations, dispersion or spin–orbit coupling. It started on that site and was rattled and relaxed, and no other site was searched. PBEsol relaxed the atoms to 0.005 eV/Å without strain, and to 0.01 at each strain of the series. r²SCAN and RPBE each moved the atoms again, without strain. Each method has its own lattice and elastic constants, and its cutoff's middle is 390 eV in PBEsol, 450 eV in r²SCAN and 390 eV in RPBE. Each relaxed cell was searched for lower electronic states of that symmetry. A strained one starts from the unstrained structure and magnetic order, so another form may come lower under strain. Dipoles come from the stress less the perfect supercell's, averaged over the defect's own symmetry.", "known_error": "On about 4×4×4 k-points the main method (PBEsol, or RPBE in Fe, Co and Ni) missed 63 measured volumes of solutes and vacancies in elemental metals by just over 25% of their mean size on average, with every clear sign right, which narrowly fails a mark that was set beforehand. It was worst in iron and for both vacancies that were checked, whose contractions came out about twice the measured ones. No compound was checked. The series' departures from straight lines depend on the k-mesh, and are unsure.", "definitions": "Strain and stress are positive in tension. The conventional cell's a lies along x and its b in the plane of x and y, and tensors are listed as xx, yy, zz, yz, xz and xy. The elastic dipole is minus the formation energy's slope in the strain, with the atoms' chemical potentials fixed. The relaxation volume is that energy's slope in the pressure, where 1 Å³ is 6.24 meV/GPa. It's the crystal's change of volume at a fixed number of sites. An atom's listed neighbours are only its nearest, and may leave out bonds that are over about a tenth longer. Under biaxial strain the crystal is a film on the named plane with a free face, and under uniaxial stress a bar along the named direction with free sides, both by linear elasticity.", "notes": [], "host_crystal": {"space_group": "Im-3m", "a_b_c_Å": {"PBEsol": [3.154, 3.154, 3.154], "r²SCAN": [3.169, 3.169, 3.169], "RPBE": [3.197, 3.197, 3.197]}, "volume_per_atom_Å3": {"PBEsol": 15.69, "r²SCAN": 15.91, "RPBE": 16.34}, "bulk_modulus_GPa": {"PBEsol": 322, "r²SCAN": 319, "RPBE": 293}, "elastic_constants_in_PBEsol_GPa": {"C11": 549, "C12": 209, "C44": 149}}, "structure_in_PBEsol": {"point_group_within_0.04_Å": "m-3m", "in_words": "One Ag has 8 W at 2.78 Å, and lies on a site of W, which in the perfect crystal has 8 neighbours at a mean 2.73 Å.", "nearest_atoms_Å": ["Ag 0.00 0.00 0.00", "W 1.60 1.60 -1.60", "W -1.60 -1.60 1.60", "W -1.60 -1.60 -1.60", "W -1.60 1.60 -1.60", "W 1.60 1.60 1.60", "W 1.60 -1.60 -1.60", "W 1.60 -1.60 1.60", "W -1.60 1.60 1.60"]}, "Bader_charges_and_volumes_in_PBEsol": "Ag -0.52 e and 15.4 Å³", "elastic_dipole_eV": {"PBEsol": [1.8, 1.8, 1.8, 0.0, 0.0, 0.0], "r²SCAN": [2.0, 2.0, 2.0, 0.0, 0.0, 0.0], "RPBE": [2.5, 2.5, 2.5, 0.0, 0.0, 0.0]}, "relaxation_volume_Å3": {"PBEsol": 0.9, "r²SCAN": 1.0, "RPBE": 1.4}, "slopes_of_the_formation_energy": {"meV_per_%_of_biaxial_strain": {"(1 1 0)": {"PBEsol": -21, "r²SCAN": -24, "RPBE": -30}}, "meV_per_%_of_strain_under_uniaxial_stress": {"[1 0 0]": {"PBEsol": -8, "r²SCAN": -9, "RPBE": -11}}}, "agreement_of_the_methods": "Each of the defect's volumes and slopes has 3 methods. Of the 3 that aren't close to zero, they agree on every sign, and their range is a median 31% of the largest size.", "series_in_PBEsol": {"hydrostatic_pressure": {"volume_change_%": [-1.5, 0.0, 1.5], "pressure_GPa": [5.0, 0.0, -4.67], "defect": {"change_in_formation_energy_meV": [24, 0, -29], "mean_distance_from_Ag_to_its_8_nearest_W_Å": [2.761, 2.776, 2.792]}}, "biaxial_strain_on_(1 1 0)": {"strain_%": [-2.0, -1.0, 0.0, 1.0, 2.0], "stress_GPa": [-12.59, -5.97, 0.0, 5.35, 10.14], "volume_change_per_unit_strain": 1.17, "defect": {"change_in_formation_energy_meV": [18, 13, 0, -28, -66], "mean_distance_from_Ag_to_its_8_nearest_W_Å": [2.752, 2.764, 2.776, 2.788, 2.801]}}, "uniaxial_stress_along_[1 0 0]": {"strain_%": [-1.0, 0.0, 1.0], "stress_GPa": [-4.45, 0.0, 4.21], "volume_change_per_unit_strain": 0.45, "defect": {"change_in_formation_energy_meV": [-3, 0, -18], "mean_distance_from_Ag_to_its_8_nearest_W_Å": [2.771, 2.776, 2.781]}}}, "run_times": ["PBEsol relaxation, in the DFT code (128 atoms): 75 s on 32 vCPUs (Intel Xeon).", "PBEsol relaxation and search for lower states of the perfect supercell, in the DFT code (128 atoms): 66 s on 32 vCPUs (AMD EPYC).", "PBEsol relaxation and search for lower states, in the DFT code (128 atoms): 248 s on 32 vCPUs (AMD EPYC).", "PBEsol relaxations and searches for lower states under strain of the perfect supercell, in the DFT code, 3 runs (128 atoms): 230 to 774 s each on 32 vCPUs (AMD EPYC).", "PBEsol relaxations and searches for lower states under strain, in the DFT code, 3 runs (128 atoms): 1,080 to 2,181 s each on 32 vCPUs (AMD EPYC, Intel Xeon).", "r²SCAN relaxation and search for lower states of the perfect supercell, in the DFT code (128 atoms): 96 s on 32 vCPUs (AMD EPYC).", "r²SCAN relaxation and search for lower states, in the DFT code (128 atoms): 462 s on 32 vCPUs (AMD EPYC).", "RPBE relaxation and search for lower states of the perfect supercell, in the DFT code (128 atoms): 68 s on 32 vCPUs (AMD EPYC).", "RPBE relaxation and search for lower states, in the DFT code (128 atoms): 397 s on 32 vCPUs (AMD EPYC)."]}